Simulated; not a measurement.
{"formula": "Ba2ZnCoO2Te2", "space_group": "P3m1", "property": "relaxed structure and formation energy", "method": {"name": "r²SCAN+rVV10", "program": "dft"}, "notes": ["A learned potential took the relaxation's first steps, and DFT finished it. No distortion of lower symmetry was looked for, except any that an order of spins or orbitals brings, so the crystal may be unstable against one.", "The values with spin–orbit coupling rest on a further run, with no atom moved and the spins started along c. All the others leave it out.", "The hull is built from a list of measured and predicted phases of these elements, in the same method. Most of those were relaxed by a learned potential and then loosely by DFT, which in a few left the potential's cell as it was.", "In our tests the cohesive energies of 22 transition metals missed by 0.4 eV per atom on average, and a compound carries its elements' errors in proportion.", "A label such as Ba1 counts that element's sites, in the structure's order.", "Our list of phases has no other structure of this formula, so none was compared.", "Its gap is called direct or indirect in the zone of the magnetic cell, which is 4 times as large as the crystal's primitive cell and folds its bands.", "Without a U, the gap in r²SCAN+rVV10 of a compound with moments on an open d shell can be several times too narrow.", "r²SCAN+rVV10 can choose the wrong magnetic order, or give one to a crystal that really has none.", "r²SCAN puts the magnetic metals Cr, Fe and Co too low in energy beside many of their compounds, so this crystal's energy above the hull may be too high."], "caution": "Some of these results are doubtful; see the notes after them.", "structure": {"cell": {"a": 4.293, "c": 12.559}, "sites": [["Ba", "1a", 0, 0, 0], ["Ba", "1b", "1/3", "2/3", 0.4944], ["Zn", "1c", "2/3", "1/3", 0.7021], ["Co", "1c", "2/3", "1/3", 0.2052], ["O", "1c", "2/3", "1/3", 0.0587], ["O", "1c", "2/3", "1/3", 0.5523], ["Te", "1a", 0, 0, 0.2797], ["Te", "1b", "1/3", "2/3", 0.785]], "relaxed_in": "r²SCAN+rVV10", "before_relaxation": {"source": "a calculated one from the Open Quantum Materials Database", "space_group": "P3m1", "cell": {"a": 4.345, "c": 12.67}, "sites": [["Ba", "1a", 0, 0, 0], ["Ba", "1b", "1/3", "2/3", 0.4974], ["Zn", "1c", "2/3", "1/3", 0.7058], ["Co", "1c", "2/3", "1/3", 0.2056], ["O", "1c", "2/3", "1/3", 0.0587], ["O", "1c", "2/3", "1/3", 0.5553], ["Te", "1a", 0, 0, 0.2835], ["Te", "1b", "1/3", "2/3", 0.7877]]}}, "values": {"formation_energy_eV_per_atom": -1.727, "energy_above_hull_meV_per_atom": 59, "cohesive_energy_eV_per_atom": 4.46, "band_gap_eV": 1.08, "gap_is_direct": true, "least_direct_gap_eV": 1.08, "density_g_per_cm3": 5.68, "volume_Å3_per_atom": 25.05, "magnetic_order": "antiferromagnetic", "kind_of_order_is_decided_in_this_method": true, "net_moment_μB_per_formula_unit": 0.0, "formation_energy_with_spin_orbit_eV_per_atom": -1.723, "band_gap_with_spin_orbit_eV": 1.04, "dimensions_of_bonding": 3, "is_polar": true, "nearest_neighbours_Å": {"Co–O": 1.84, "Zn–O": 1.88, "Ba–O": 2.58, "Co–Te": 2.65, "Zn–Te": 2.69}, "neighbours": {"Ba1": "3 O at 2.59 Å, 4 Te (1 at 3.51 and 3 at 3.67 Å) and 3 Co at 3.58 Å", "Ba2": "3 O at 2.58 Å, 3 Zn at 3.60 Å and 4 Te (1 at 3.65 and 3 at 3.66 Å)", "Zn": "1 O at 1.88 Å and 3 Te at 2.69 Å [ZnOTe₃ tetrahedron, angles 106 to 113°]", "Co": "1 O at 1.84 Å and 3 Te at 2.65 Å [CoOTe₃ tetrahedron]", "O1": "1 Co at 1.84 Å and 3 Ba at 2.59 Å", "O2": "1 Zn at 1.88 Å and 3 Ba at 2.58 Å", "Te1": "3 Co at 2.65 Å and 4 Ba (1 at 3.51 and 3 at 3.66 Å)", "Te2": "3 Zn at 2.69 Å and 4 Ba (1 at 3.65 and 3 at 3.67 Å)"}, "lowest_mixture_of_other_formulas": [{"formula": "BaTe", "space_group": "Fm-3m", "share_of_atoms": 0.5, "formation_energy_eV_per_atom": -2.114, "structure_is_from": "the Materials Project"}, {"formula": "ZnCo2O4", "space_group": "Fd-3m", "share_of_atoms": 0.292, "formation_energy_eV_per_atom": -1.549, "structure_is_from": "the Materials Project"}, {"formula": "ZnO", "space_group": "P6_3mc", "share_of_atoms": 0.167, "formation_energy_eV_per_atom": -1.665, "structure_is_from": "the Materials Project"}, {"formula": "Co", "share_of_atoms": 0.042}], "energy_above_that_mixture_meV_per_atom": 59}, "notes_on_the_results": {"notes": ["Through its 3 O and 4 Te, Ba1 shares edges with 6 Ba, 3 Zn and 3 Co, and corners with 6 Ba and 3 Zn. Through its 3 O and 4 Te, Ba2 shares edges with 6 Ba, 3 Zn and 3 Co, and corners with 6 Ba and 3 Co. Through its 1 O and 3 Te, Zn shares edges with 6 Ba, and corners with 3 Ba and 6 Zn (Zn–Te–Zn 106°). Through its 1 O and 3 Te, Co shares edges with 6 Ba, and corners with 3 Ba and 6 Co (Co–Te–Co 108°).", "The formation energy is relative to bcc Ba, hcp Zn, ferromagnetic fcc Co (lower in r²SCAN+rVV10 than its usual form), O₂ molecules and trigonal Te.", "A non-collinear magnetic order, of which none was calculated, is likely to be lower.", "In its magnetic order, a distortion shifts atoms by up to 0.01 Å, which is averaged out in the structure that is given."], "on_the_method": {"known_error": "On compounds with a large volume per atom in our tests, it missed measured formation enthalpies by 0.06 eV per atom and volumes by 1.7% on average. Its competing phases and elements may have used any of our builds. Put on one zero, their energies agreed within 0.13 meV per atom in nine of ten, but about one magnetic run in fifty ended in another state."}}, "run_times": {"relaxation_and_ground_state": ["The learned potential PET-OMat, first guess at the structure, which DFT may not use (8 atoms): 11 s on 4 vCPUs (AMD EPYC).", "r²SCAN+rVV10 single point, 6 runs (8 atoms): from 11 s (144 k-points, light settings) to 26 s (225 k-points, spin-polarised) on 4 vCPUs (AMD EPYC), summing to 1.8 min.", "r²SCAN+rVV10 single point, 7 runs (spin-polarised): from 11 s (16 atoms, 98 k-points, light settings) to 92 s (32 atoms, 72 k-points) on 16 vCPUs (AMD EPYC), summing to 3.6 min.", "r²SCAN+rVV10 relaxation, 3 runs (spin-polarised): from 15 s (8 atoms, 144 k-points, 6 steps) to 43 s (32 atoms, 15 k-points, 5 steps) on 16 vCPUs (AMD EPYC), summing to 80 s.", "r²SCAN+rVV10 single point with band energies, 3 runs (32 atoms, spin-polarised): from 26 s (9 k-points, bands at 8 k-points) to 2.6 min (72 k-points, bands at 58 k-points) on 16 vCPUs (AMD EPYC), summing to 4.4 min.", "r²SCAN+rVV10+SOC single point with band energies (32 atoms, 9 k-points, bands at 8 k-points): 77 s on 16 vCPUs (AMD EPYC).", "Together these used 3.0 vCPU-hours."]}}